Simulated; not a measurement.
{"material": "amorphous AlN", "defect": "V in place of Al", "method": "These results are calculated by density functional theory, in the hybrid HSE06 unless a key names another functional. The film is modelled by 6 periodic cells, with no surface, which were chosen from 12 for a low energy and a wide gap. First the learned potential PET-MAD-S 1.6 quenched them from the melt at about 100 K/ps, with springs to keep hot anions from pairing. r²SCAN then aged each by keeping whichever of over 100 local disturbances lowered it, and r²SCAN+rVV10 relaxed it to zero stress. Plain r²SCAN then relaxed its atoms once more. Each site is a random Al atom of a cell. The film only relaxes about the defect, and isn't melted or annealed with it, so an impurity that was there during growth may be bonded otherwise. Our plane-wave PAW DFT code relaxed each charge at fixed volume and spin, first in r²SCAN (500 eV) from distorted starts and from the neighbouring charges' structures, and then in HSE06 (450 eV) from the best of those, at the k-point (¼, ¼, ¼), with Γ too for the band edges. Spin–orbit coupling and zero-point motion are left out. Charged cells have Kumagai and Oba's correction, and vertical levels that of Gake et al., both in our own code, with the film's dielectric constants from perturbation theory in r²SCAN, at Γ in one to three of its cells.", "known_error": "In our tests, mostly on vacancies, H and main-group guests in oxides and nitrides, a site's thermodynamic level in HSE06 moved by 0.05 eV in VASP at the same structures (root mean square), by 0.2 in a cell four times as large, and by 0.2 with 60% more starts, which moved a mean of six sites by 0.1. Most hardly moved, and a few by 1 eV or more. Those starts moved HSE06's vertical levels by 0.4 eV, and formation energies in both HSE06 and r²SCAN by 0.2, apart from two sites in Si₃N₄. Where we compared them, HSE06's gaps of such cells lay from about 1.5 eV under measured ones (SiO₂ and AlN) to about 1 over (Nb₂O₅), so whether a level near an edge is in a real film's gap isn't settled.", "check_against_measurements": "We found no measured level of an identified defect in an amorphous nitride. In HSE06, eleven vertical levels in amorphous oxides were 0.9 eV from measured absorption, photoemission and detrapping energies (root mean square), which misses our bar of 0.6, though an absorption also has the attraction that these leave out. The error in a change was 1.2 eV, against 2.1 for predicting none. HSE06's thermodynamic levels in two silicate glasses failed against redox potentials in melts: under 80% of pairs were in order, and changes were worse than predicting none. A melt compensates each charge and these cells don't, and the errors follow the defect's charge, by about 1 eV for each unit.", "definitions": "A level is the Fermi level at which two relaxed charges are equal in energy, whatever barrier lies between them. A vertical level keeps the atoms of its first charge, and has no attraction between electron and hole. Each method's edges are its own highest filled and lowest empty levels of the same cell with nothing added. They can be tail states, and they and the film's own traps can lie on the miscoordinated atoms that a fast quench leaves. U is the level at which a charge gains an electron less that at which it loses one. It is given only at sites where every carrier is on or beside the defect, and the spin on the V changes in both steps with no bond between anions made or broken, so its mean needn't be the difference of the mean levels. A carrier counts as spread if under about half of it lies in a sphere of 15 atoms' volume. So small a cell can't hold a shallow, hydrogen-like state. A state with no unpaired electron is spin-restricted. Each method has its own state of each charge, which is the lowest that it found, except that one with a spread carrier has to be 0.7 eV lower to count, and one with a carrier trapped elsewhere 0.5 eV. Charges that weren't tried can be lower, as the film itself can trap further carriers. A bond is any contact within 0.45 Å of the covalent radii's sum that no third atom bridges at over 80°. Formation energies have the Fermi level at the method's own valence edge, and exchange atoms with bcc V and fcc Al. They leave out what the glass itself gained, where undoing the defect shows a gain. If the V held all the change, its formal valence would be the charge plus 3. An atom's spin or share is that in its Voronoi cell.", "charges_tried": ["+2", "+1", "0", "−1"], "site": "2 of 6", "place_angstrom": [1.44, 8.72, 1.85], "bonds_of_the_Al_that_was_there_in_r2scan": "N at 1.86, N at 1.92, N at 1.92, N at 1.94 Å", "the_host_cells_atoms_by_number_of_bonds_in_r2scan": {"Al": {"4": 53, "5": 1}, "N": {"3": 3, "4": 47, "5": 4}}, "structure_before_relaxing_made_from_the_r2scan_host": {"lattice_angstrom": [[10.742, 0.172, 0.075], [0.171, 10.471, 0.019], [0.075, 0.019, 10.5]], "positions_angstrom": {"Al1": [9.69, 9.72, 7.01], "Al2": [7.96, 9.55, 8.85], "Al3": [10.16, 3.33, 4.6], "Al4": [1.28, 1.57, 2.38], "Al5": [2.78, 4.2, 3.59], "Al6": [6.83, 9.28, 5.99], "Al7": [10.4, 0.65, 5.07], "Al8": [3.72, 4.51, 6.25], "Al9": [6.94, 7.58, 0.32], "Al10": [4.84, 2.05, 5.24], "Al11": [8.0, 5.12, 9.97], "Al12": [9.15, 7.67, 5.15], "Al13": [3.3, 7.26, 6.69], "Al14": [6.4, 3.87, 7.47], "Al15": [8.23, 5.8, 2.76], "Al16": [6.17, 9.57, 2.76], "Al17": [10.28, 2.61, 10.4], "Al18": [5.05, 0.64, 0.09], "Al19": [1.23, 2.84, 7.43], "Al20": [0.98, 8.17, 5.29], "Al21": [10.29, 7.04, 7.98], "Al22": [7.89, 0.33, 0.85], "Al23": [9.66, 4.16, 7.92], "Al24": [7.35, 6.65, 7.87], "Al25": [6.03, 6.6, 5.17], "Al26": [0.75, 3.98, 2.06], "Al27": [9.0, 8.18, 1.91], "Al28": [2.38, 1.64, 5.2], "Al29": [8.74, 3.0, 1.98], "Al30": [2.7, 0.1, 10.37], "Al31": [10.61, 9.78, 9.91], "Al32": [7.98, 2.14, 9.49], "Al33": [5.94, 2.25, 2.35], "Al34": [1.61, 10.34, 7.5], "Al35": [5.25, 5.43, 2.08], "Al36": [3.67, 3.27, 0.72], "Al37": [10.5, 6.81, 0.25], "Al38": [5.08, 8.67, 8.66], "Al39": [6.81, 4.18, 4.36], "Al40": [0.39, 6.34, 3.15], "Al41": [6.09, 0.75, 7.74], "Al42": [3.8, 10.45, 2.84], "Al43": [4.26, 8.19, 0.99], "Al44": [1.86, 4.78, 9.13], "Al45": [0.87, 5.23, 5.67], "Al46": [8.82, 1.64, 6.78], "Al47": [7.56, 1.15, 4.05], "Al48": [3.49, 7.35, 3.75], "Al49": [4.03, 9.53, 5.79], "Al50": [2.53, 5.95, 1.22], "Al51": [3.65, 2.29, 8.17], "Al52": [4.74, 5.85, 9.6], "Al53": [2.29, 7.85, 9.4], "N54": [0.79, 4.61, 3.87], "N55": [3.53, 5.72, 2.81], "N56": [0.39, 3.41, 9.02], "N57": [9.34, 7.14, 3.39], "N58": [7.48, 7.48, 6.11], "N59": [5.32, 9.75, 7.14], "N60": [4.55, 7.74, 5.32], "N61": [1.57, 7.81, 3.53], "N62": [0.93, 6.51, 9.1], "N63": [2.83, 3.93, 7.79], "N64": [2.39, 3.09, 2.1], "N65": [3.68, 1.76, 9.99], "N66": [10.7, 3.88, 6.39], "N67": [8.13, 2.98, 7.82], "N68": [7.93, 10.48, 7.16], "N69": [1.64, 9.71, 9.27], "N70": [3.88, 7.24, 8.48], "N71": [10.51, 8.65, 0.97], "N72": [5.34, 3.69, 1.46], "N73": [2.52, 7.71, 0.72], "N74": [2.37, 1.4, 7.1], "N75": [3.26, 4.91, 10.36], "N76": [5.11, 0.66, 1.93], "N77": [10.51, 0.79, 7.04], "N78": [9.68, 8.77, 8.57], "N79": [5.3, 2.29, 7.2], "N80": [2.29, 8.91, 6.43], "N81": [6.5, 5.85, 3.45], "N82": [7.02, 9.94, 4.32], "N83": [5.84, 4.86, 5.97], "N84": [10.11, 9.33, 5.25], "N85": [6.37, 5.2, 8.84], "N86": [0.86, 1.57, 4.19], "N87": [4.47, 8.69, 2.73], "N88": [8.46, 3.47, 0.13], "N89": [6.22, 2.47, 4.19], "N90": [2.58, 5.88, 5.79], "N91": [8.96, 5.8, 8.41], "N92": [6.87, 8.1, 9.02], "N93": [9.37, 0.86, 10.11], "N94": [3.4, 3.2, 4.99], "N95": [10.62, 6.93, 6.13], "N96": [10.56, 2.64, 1.69], "N97": [3.75, 0.51, 4.64], "N98": [8.46, 6.46, 0.81], "N99": [8.97, 1.82, 4.99], "N100": [5.36, 6.72, 0.66], "N101": [0.66, 5.66, 1.41], "N102": [6.74, 0.72, 9.64], "N103": [7.73, 1.5, 2.19], "N104": [7.48, 9.09, 1.38], "N105": [2.2, 10.48, 1.74], "N106": [8.65, 4.13, 3.47], "N107": [4.48, 9.54, 10.19], "V108": [1.44, 8.72, 1.85]}}, "gap_in_hse06_ev": 3.49, "gap_in_r2scan_ev": 2.74, "levels": [{"charges": "+2/+1", "above_valence_edge_in_hse06_ev": 0.45, "below_conduction_edge_in_hse06_ev": 3.04, "above_valence_edge_in_r2scan_ev": 0.3}, {"charges": "+1/0", "above_valence_edge_in_hse06_ev": 1.33, "below_conduction_edge_in_hse06_ev": 2.16, "above_valence_edge_in_r2scan_ev": 1.05}, {"charges": "0/−1", "above_valence_edge_in_hse06_ev": 3.1, "below_conduction_edge_in_hse06_ev": 0.39, "above_valence_edge_in_r2scan_ev": 2.65}], "vertical_levels": [{"from_charge": "+2", "to_charge": "+1", "above_valence_edge_in_hse06_ev": 1.29, "below_conduction_edge_in_hse06_ev": 2.2}, {"from_charge": "+1", "to_charge": "0", "above_valence_edge_in_hse06_ev": 2.17, "below_conduction_edge_in_hse06_ev": 1.32}, {"from_charge": "0", "to_charge": "+1", "above_valence_edge_in_hse06_ev": 0.51, "below_conduction_edge_in_hse06_ev": 2.98}, {"from_charge": "−1", "to_charge": "0", "above_valence_edge_in_hse06_ev": 2.14, "below_conduction_edge_in_hse06_ev": 1.35}], "u_by_charge_in_hse06_ev": {"+1": 0.87, "0": 1.77}, "states_in_hse06": [{"charge": "+2", "unpaired_electrons": 0, "lowest_of_the_charges_tried_at_fermi_levels": "below 0.45 eV", "formation_energy_in_r2scan_ev": 0.47, "correction_included_in_hse06_ev": 0.96, "bonds_of_the_added_V": "N at 1.76, N at 1.81, N at 1.85, N at 1.87 Å", "other_minima": [{"uncorrected_energy_over_this_in_hse06_ev": 0.21, "unpaired_electrons": 2, "carriers": "some trapped elsewhere in the film"}], "unpaired_electrons_tried_in_either_method": [0, 2], "starts": {"HSE06": 2, "r²SCAN": 15}, "largest_force_ev_per_angstrom": 0.011}, {"charge": "+1", "unpaired_electrons": 1, "carriers": "on or beside the defect", "lowest_of_the_charges_tried_at_fermi_levels": "above 0.45 eV and below 1.33 eV", "formation_energy_in_r2scan_ev": 0.76, "correction_included_in_hse06_ev": 0.29, "bonds_of_the_added_V": "N at 1.83, N at 1.91, N at 1.93, N at 1.94 Å", "atoms_with_most_spin": [{"atom": "V108", "spin": 0.96}], "unpaired_electrons_tried_in_either_method": [1], "starts": {"HSE06": 1, "r²SCAN": 8}, "largest_force_ev_per_angstrom": 0.018}, {"charge": "0", "unpaired_electrons": 2, "carriers": "on or beside the defect", "lowest_of_the_charges_tried_at_fermi_levels": "above 1.33 eV and below 3.10 eV", "formation_energy_in_r2scan_ev": 1.81, "bonds_of_the_added_V": "N at 1.93, N at 2.00, N at 2.00, N at 2.04 Å", "atoms_with_most_spin": [{"atom": "V108", "spin": 1.85}], "unpaired_electrons_tried_in_either_method": [0, 2], "starts": {"HSE06": 1, "r²SCAN": 11}, "largest_force_ev_per_angstrom": 0.016}, {"charge": "−1", "unpaired_electrons": 3, "carriers": "on or beside the defect", "lowest_of_the_charges_tried_at_fermi_levels": "above 3.10 eV", "formation_energy_in_r2scan_ev": 4.46, "correction_included_in_hse06_ev": 0.09, "bonds_of_the_added_V": "N at 2.05, N at 2.09, N at 2.15, N at 2.17 Å", "atoms_with_most_spin": [{"atom": "V108", "spin": 2.62}], "other_minima": [{"uncorrected_energy_over_this_in_hse06_ev": 0.06, "unpaired_electrons": 1, "carriers": "some trapped elsewhere in the film"}], "unpaired_electrons_tried_in_either_method": [1, 3], "starts": {"HSE06": 3, "r²SCAN": 12}, "largest_force_ev_per_angstrom": 0.009, "relaxed_positions_of_atoms_that_moved_over_0.15_angstrom": {"Al27": [8.96, 7.97, 1.73], "Al37": [11.3, 7.19, 0.32], "Al43": [4.11, 8.21, 0.98], "Al53": [2.41, 7.97, 9.24], "N61": [1.59, 7.68, 3.72], "N62": [1.07, 6.58, 8.99], "N71": [10.39, 8.7, 0.87], "N73": [2.38, 7.66, 0.62], "N98": [8.13, 6.37, 0.95], "N100": [5.21, 6.74, 0.68], "N105": [2.31, 10.7, 1.68], "V108": [1.36, 8.88, 2.07]}}]}